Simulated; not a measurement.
{"material": "amorphous SiO₂/largely crystalline HfO₂ with an oxide layer of 75% P and 25% Po", "family": "dipole layers between amorphous silica and largely crystalline hafnia", "design": {"dopant": "P", "codopant": "Po", "share": 25}, "added_cations_1e14_per_cm2": {"P": 5.44, "Po": 1.81}, "method": "Learned potentials made this structure. NEP89 quenched the two films, and PET-MAD relaxed them, and then, with every mass set to 25 u, melted the middle of the stack at 5000 K, held it at 3200 K for 4.5 ps, cooled it to 1400 K in 9 ps and then to 100 K, and relaxed it. r²SCAN at 500 eV (PAW, Γ point, dipole correction) then relaxed it for up to 12 steps, towards 0.12 eV/Å. Atoms tagged 0 stayed where the potentials put them, and those tagged 2 moved as one body. The undoped stacks' and crystalline oxides' values were calculated beforehand in the DFT code, with the same PAW files. A threshold shift is the vacuum step of a blank, which is the same stack with a layer of HfO₂, less this stack's. In trials with P alone, no chain of bonds joined the silica to the hafnia in 3 of 16 cells. The shift of such a cell is that of two separate faces with the oxide between them, and not of a bonded gate stack.", "check_against_measurements": "This method missed its check: for six elements, differences between mean shifts were 0.32 V off, where 0.25 was allowed and predicting no change gives 0.44. That supports a large change's direction, and not its size. The other quantities are unchecked. No measured shift was compared for P. No measured shift was compared for Po.", "limits": "There is no silicon channel, gate metal or fixed charge, and the layer was put at the interface by hand. The potentials have no explicit long-range electrostatics. PET-MAD's energies favour large dipoles more than r²SCAN's do, so it probably exaggerates differences between layers. The slab's free faces can set its gap. The melt's height is fixed by an assumed volume for each oxide, which the added thickness mostly repeats.", "note": "This is one small glass. Its step scatters from glass to glass by 0.6 to 1.2 V, depending on the layer, so only the mean of many is a prediction. A state's shares are as the DFT code divides it among the atoms, and another division would give other shares.", "zero_of_the_shifts": "The blank only adds HfO₂ to HfO₂, which should shift nothing, yet its vacuum step lies 0.26 ± 0.05 V from that of the stack with no layer, for an unknown cause. So the zero of these shifts is unsure by about that much, and those from the blank were mostly more negative than the measured ones.", "threshold_shift_of_all_cells_V": {"mean": -1.216, "standard_error": 0.086, "cells": 121, "mean_from_the_stack_with_no_layer": -0.967}, "r2SCAN": {"vacuum_step_hafnia_less_silica_eV": -1.403, "slab_gap_eV": 3.942, "highest_filled_state_shares": {"O": 0.95, "Si": 0.0, "Hf": 0.05, "P": 0.0, "Po": 0.0}, "lowest_empty_state_shares": {"O": 0.48, "Si": 0.0, "Hf": 0.06, "P": 0.04, "Po": 0.42}, "threshold_shift_V": 0.377, "largest_force_left_eV_per_angstrom": 0.147, "dopants": {"P": {"effective_coordination_number": 3.89, "oxygen_bond_angstrom": 1.537, "share_of_its_oxygens_on_Si": 0.1, "share_of_its_oxygens_on_Hf": 0.33}, "Po": {"effective_coordination_number": 4.9, "oxygen_bond_angstrom": 2.182, "share_of_its_oxygens_on_Si": 0.18, "share_of_its_oxygens_on_Hf": 0.27}}, "Si_O_Si_bridges": 46, "oxygens_on_one_Si": 4, "O_O_bonds": 0}, "structure_from_the_learned_potentials": {"cell_angstrom": [10.5, 10.5, 30.0], "elements": "O Si O Si O O O O O O Si O Si O O O O Si O Si O O O Si O O Si O O O O Si Si Si O O Si O Si O O O O O O O Si Si Si O Si O Si Si O Si O O O O Si O Si Si O O O O O O Si O O Hf O O O O O O O Hf O O Hf O O Hf Hf Hf Hf O O O O O Hf O O O O O Hf O Hf Hf Hf O Hf O Hf Hf O O O Hf O Hf Hf O O O O Hf O O O O O O Hf O O Hf O O Hf O O Hf Hf O O O O P Po O O O P O O O P O O Po O O O P O O P O O O O O P", "tags": "100011000101101101011011100110011111000111001110001001111000010000000100112112122211122211122211212112212121122112112112212212222112221121122211111111111111111111111111111", "positions_angstrom": [[1.028, 2.797, 10.523], [8.499, 0.38, 6.389], [6.005, 5.307, 7.981], [9.253, 5.872, 6.924], [6.828, 1.941, 12.023], [6.882, 3.716, 10.007], [2.183, 1.842, 8.17], [8.112, 10.235, 7.832], [0.698, 2.908, 6.249], [6.257, 8.968, 9.203], [9.8, 2.844, 7.096], [10.055, 6.282, 10.672], [0.968, 1.745, 9.286], [5.594, 0.103, 7.363], [2.975, 3.6, 11.958], [9.027, 0.603, 11.164], [1.512, 9.627, 7.838], [6.533, 8.423, 10.695], [10.091, 1.973, 8.433], [9.144, 7.299, 9.784], [4.344, 4.166, 9.692], [7.318, 10.379, 5.377], [6.77, 0.969, 9.708], [4.018, 4.589, 11.236], [6.923, 9.696, 11.646], [7.854, 5.862, 6.092], [1.434, 7.113, 6.075], [0.382, 9.562, 12.269], [2.895, 8.221, 9.773], [1.994, 0.681, 5.809], [9.397, 4.352, 7.463], [1.483, 8.594, 12.95], [10.241, 10.054, 10.863], [1.41, 3.28, 12.017], [1.086, 7.06, 12.737], [5.182, 7.777, 11.218], [5.011, 2.874, 6.174], [5.503, 6.865, 5.874], [4.252, 7.87, 5.882], [7.692, 7.305, 10.528], [2.936, 8.666, 12.264], [0.897, 0.33, 10.054], [9.069, 6.907, 8.187], [4.816, 9.271, 5.166], [9.757, 8.795, 9.963], [3.36, 6.07, 11.298], [6.747, 3.53, 11.638], [2.5, 8.381, 8.23], [2.096, 2.129, 6.565], [8.59, 2.023, 6.367], [3.585, 7.679, 11.149], [5.71, 4.23, 5.593], [5.738, 3.947, 8.857], [10.445, 6.046, 12.234], [7.968, 4.199, 12.472], [7.402, 0.68, 11.187], [0.51, 4.546, 12.395], [1.685, 7.072, 7.694], [0.053, 6.23, 5.956], [9.991, 10.393, 6.083], [1.025, 9.971, 6.308], [5.396, 4.324, 12.068], [6.66, 10.376, 8.544], [6.28, 5.552, 6.38], [3.852, 8.416, 7.348], [5.303, 1.534, 5.292], [3.381, 3.003, 6.14], [5.571, 2.79, 7.719], [1.128, 8.597, 5.48], [1.224, 2.216, 13.282], [5.718, 0.02, 5.739], [2.946, 6.941, 5.389], [2.776, 2.827, 18.994], [8.355, 9.593, 19.159], [6.396, 9.257, 23.014], [10.006, 3.025, 19.106], [1.128, 7.912, 20.913], [6.394, 4.01, 23.016], [5.844, 7.201, 16.388], [8.147, 3.684, 24.827], [8.146, 8.935, 24.827], [4.644, 5.124, 23.309], [2.934, 0.247, 15.484], [1.265, 0.084, 21.106], [9.83, 1.627, 20.635], [9.895, 9.258, 23.011], [1.153, 1.242, 24.774], [8.145, 10.373, 23.301], [1.152, 4.136, 19.606], [2.866, 1.47, 20.673], [9.827, 6.897, 20.621], [9.898, 1.283, 22.82], [4.647, 1.242, 24.774], [2.892, 4.011, 23.016], [4.543, 5.566, 15.065], [6.347, 4.872, 19.49], [4.646, 10.372, 23.302], [4.536, 0.1, 21.194], [1.143, 3.682, 24.834], [8.217, 5.426, 21.107], [6.336, 10.092, 19.525], [6.395, 6.534, 22.824], [2.895, 7.788, 24.406], [7.96, 7.904, 20.489], [2.894, 2.535, 24.401], [4.522, 4.048, 19.494], [9.896, 2.537, 24.402], [1.196, 9.648, 17.006], [8.321, 4.283, 19.143], [1.141, 8.935, 24.828], [1.145, 5.122, 23.309], [1.195, 9.364, 19.383], [6.792, 6.432, 14.191], [2.898, 1.288, 22.814], [8.218, 0.195, 21.113], [2.854, 6.752, 20.702], [4.641, 3.682, 24.83], [6.392, 6.55, 20.709], [4.539, 9.242, 19.621], [9.898, 4.007, 23.015], [8.138, 1.245, 24.771], [1.164, 5.383, 21.2], [1.151, 6.494, 24.778], [1.144, 10.374, 23.301], [5.853, 7.432, 18.781], [2.9, 6.538, 22.822], [2.894, 9.262, 23.019], [9.895, 6.534, 22.824], [8.147, 6.494, 24.78], [1.159, 2.66, 20.998], [6.376, 1.315, 20.698], [6.393, 1.284, 22.815], [4.646, 8.931, 24.827], [6.396, 7.786, 24.406], [4.676, 7.849, 21.02], [7.959, 2.665, 20.493], [9.896, 7.79, 24.403], [4.558, 5.347, 21.167], [7.561, 3.213, 17.503], [6.393, 2.536, 24.399], [8.147, 5.124, 23.307], [4.645, 6.491, 24.784], [10.066, 0.267, 19.208], [10.042, 5.493, 19.18], [4.724, 7.93, 14.238], [5.49, 6.882, 14.877], [8.246, 4.876, 14.365], [7.72, 6.024, 17.668], [5.799, 2.153, 18.841], [4.037, 3.086, 14.975], [6.794, 1.885, 17.62], [2.875, 5.318, 19.242], [2.878, 8.112, 19.131], [9.784, 2.878, 14.761], [4.99, 4.153, 15.589], [5.787, 1.5, 16.501], [9.987, 8.286, 19.081], [3.526, 1.933, 16.698], [9.279, 6.307, 13.318], [7.657, 8.548, 17.481], [6.399, 3.891, 15.147], [1.536, 10.079, 15.627], [4.663, 4.058, 17.106], [0.457, 0.631, 15.046], [6.87, 7.264, 17.597], [3.032, 0.141, 19.103], [1.507, 8.945, 14.564], [1.572, 2.712, 15.83], [7.798, 0.794, 17.91], [4.611, 2.63, 20.923], [0.609, 2.202, 14.747]]}, "structure_after_r2SCAN": {"cell_angstrom": [10.5, 10.5, 30.0], "elements": "O Si O Si O O O O O O Si O Si O O O O Si O Si O O O Si O O Si O O O O Si Si Si O O Si O Si O O O O O O O Si Si Si O Si O Si Si O Si O O O O Si O Si Si O O O O O O Si O O Hf O O O O O O O Hf O O Hf O O Hf Hf Hf Hf O O O O O Hf O O O O O Hf O Hf Hf Hf O Hf O Hf Hf O O O Hf O Hf Hf O O O O Hf O O O O O O Hf O O Hf O O Hf O O Hf Hf O O O O P Po O O O P O O O P O O Po O O O P O O P O O O O O P", "tags": "100011000101101101011011100110011111000111001110001001111000010000000100112112122211122211122211212112212121122112112112212212222112221121122211111111111111111111111111111", "positions_angstrom": [[1.046, 2.779, 10.498], [8.499, 0.38, 6.389], [6.005, 5.307, 7.981], [9.253, 5.872, 6.924], [6.815, 1.935, 12.017], [6.891, 3.697, 9.983], [2.183, 1.842, 8.17], [8.112, 10.235, 7.832], [0.698, 2.908, 6.249], [6.298, 8.952, 9.173], [9.8, 2.844, 7.096], [9.983, 6.186, 10.631], [0.967, 1.729, 9.271], [5.594, 0.103, 7.363], [2.991, 3.596, 11.933], [8.991, 0.596, 11.103], [1.512, 9.627, 7.838], [6.532, 8.413, 10.668], [10.091, 1.973, 8.433], [9.119, 7.262, 9.78], [4.34, 4.167, 9.674], [7.318, 10.379, 5.377], [6.72, 0.964, 9.708], [4.028, 4.591, 11.215], [6.903, 9.682, 11.634], [7.854, 5.862, 6.092], [1.434, 7.113, 6.075], [0.302, 9.544, 12.218], [2.887, 8.186, 9.752], [1.994, 0.681, 5.809], [9.397, 4.352, 7.463], [1.424, 8.544, 12.784], [10.194, 10.043, 10.804], [1.433, 3.262, 11.98], [1.086, 7.015, 12.525], [5.169, 7.77, 11.131], [5.011, 2.874, 6.174], [5.503, 6.865, 5.874], [4.252, 7.87, 5.882], [7.679, 7.284, 10.537], [2.877, 8.729, 12.147], [0.872, 0.311, 10.027], [9.069, 6.907, 8.187], [4.816, 9.271, 5.166], [9.736, 8.757, 9.939], [3.369, 6.064, 11.297], [6.764, 3.522, 11.613], [2.5, 8.381, 8.23], [2.096, 2.129, 6.565], [8.59, 2.023, 6.367], [3.581, 7.671, 11.129], [5.71, 4.23, 5.593], [5.738, 3.947, 8.857], [10.411, 5.977, 12.184], [8.008, 4.172, 12.416], [7.368, 0.673, 11.176], [0.502, 4.493, 12.38], [1.685, 7.072, 7.694], [0.053, 6.23, 5.956], [9.991, 10.393, 6.083], [1.025, 9.971, 6.308], [5.416, 4.334, 12.027], [6.66, 10.376, 8.544], [6.28, 5.552, 6.38], [3.852, 8.416, 7.348], [5.303, 1.534, 5.292], [3.381, 3.003, 6.14], [5.571, 2.79, 7.719], [1.128, 8.597, 5.48], [1.258, 2.171, 13.223], [5.718, 0.02, 5.739], [2.946, 6.941, 5.389], [2.844, 2.712, 18.426], [8.402, 9.487, 18.66], [6.437, 9.154, 22.489], [10.052, 2.887, 18.605], [1.166, 7.786, 20.421], [6.435, 3.907, 22.49], [5.696, 7.429, 15.905], [8.188, 3.581, 24.301], [8.187, 8.832, 24.302], [4.685, 5.021, 22.784], [2.887, 0.099, 15.242], [1.333, -0.004, 20.588], [9.898, 1.508, 20.138], [9.936, 9.155, 22.486], [1.194, 1.139, 24.249], [8.185, 10.27, 22.776], [1.184, 4.036, 19.053], [2.93, 1.373, 20.161], [9.871, 6.759, 20.115], [9.939, 1.18, 22.295], [4.688, 1.139, 24.248], [2.933, 3.908, 22.491], [4.501, 5.502, 14.818], [6.426, 4.817, 18.953], [4.687, 10.269, 22.777], [4.577, -0.004, 20.664], [1.184, 3.579, 24.309], [8.266, 5.312, 20.594], [6.378, 9.989, 19.002], [6.436, 6.431, 22.299], [2.936, 7.685, 23.881], [8.001, 7.793, 19.985], [2.935, 2.432, 23.876], [4.603, 3.978, 18.98], [9.936, 2.434, 23.877], [1.158, 9.515, 16.757], [8.364, 4.11, 18.69], [1.182, 8.832, 24.303], [1.186, 5.019, 22.784], [1.217, 9.233, 18.911], [6.743, 6.358, 13.916], [2.938, 1.185, 22.289], [8.255, 0.09, 20.588], [2.901, 6.647, 20.188], [4.682, 3.579, 24.305], [6.44, 6.47, 20.199], [4.594, 9.131, 19.1], [9.939, 3.904, 22.49], [8.179, 1.142, 24.246], [1.169, 5.272, 20.65], [1.192, 6.391, 24.253], [1.185, 10.271, 22.776], [5.895, 7.35, 18.275], [2.941, 6.435, 22.296], [2.934, 9.159, 22.494], [9.936, 6.431, 22.299], [8.188, 6.391, 24.254], [1.235, 2.571, 20.447], [6.416, 1.196, 20.184], [6.434, 1.181, 22.29], [4.687, 8.828, 24.302], [6.437, 7.683, 23.881], [4.725, 7.754, 20.506], [8.015, 2.556, 20.017], [9.936, 7.687, 23.878], [4.614, 5.258, 20.636], [7.63, 3.117, 16.987], [6.434, 2.434, 23.874], [8.188, 5.021, 22.781], [4.686, 6.388, 24.258], [10.114, 0.147, 18.732], [10.032, 5.369, 18.626], [4.578, 7.738, 13.727], [5.391, 6.808, 14.477], [8.197, 4.851, 14.305], [7.559, 5.949, 16.838], [5.875, 2.066, 18.347], [3.924, 3.026, 14.714], [6.864, 1.782, 17.113], [2.917, 5.207, 18.734], [2.921, 8.019, 18.646], [9.802, 2.836, 14.69], [4.941, 4.048, 15.25], [5.866, 1.38, 16.023], [10.019, 8.16, 18.601], [3.559, 1.765, 16.44], [9.327, 6.267, 13.339], [7.705, 8.47, 16.978], [6.308, 3.774, 14.701], [1.493, 9.968, 15.387], [4.75, 3.973, 16.778], [0.417, 0.531, 14.863], [6.819, 7.247, 17.014], [3.135, 0.087, 18.53], [1.416, 8.789, 14.408], [1.564, 2.532, 15.785], [7.884, 0.718, 17.455], [4.653, 2.534, 20.398], [0.599, 2.122, 14.656]]}, "run_times": ["melt and quench of 2 cells with the learned potential PET-MAD, 64 runs (171 atoms): 2,550 to 6,141 s each on 4 vCPUs (AMD EPYC, Intel Xeon).", "r²SCAN relaxation, 126 runs (171 atoms): 370 to 3,231 s each on 16 vCPUs (AMD EPYC, Intel Xeon).", "HSE06 single point, 4 runs (171 atoms): 713 to 1,000 s each on 16 vCPUs (AMD EPYC)."]}